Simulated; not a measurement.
{"property": "hyperfine couplings of a paramagnetic defect, as ESR and ENDOR would see them", "host": "crystalline InGaZnO₄, with Ga and Zn ordered in rows", "formula": "InGaZnO4", "defect": "Li on a site of Zn", "symbol": "Li_Zn", "charge": 1, "spin_S": "1", "method": "Every coupling is calculated by DFT, and not measured, in the plane-wave PAW program VASP 6.6.1 (a patched build), with the tensors as in Szász, Hornos, Marsman and Gali (Phys. Rev. B 88, 075202). Each is under its method's name: the screened hybrid HSE06; DD-PBE0, an unscreened hybrid with a share of 1/ε∞ = 0.247 of exact exchange (with ε∞ from r²SCAN in our DFT code); the meta-GGA r²SCAN; or the GGA PBEsol. With less exact exchange a trapped carrier tends to spread further. The cell has 168 sites, on r²SCAN's lattice from our DFT code, with the Γ point alone, a cutoff of 435 eV and the PAW files Ga_d_GW, In_d, Li_sv_GW, O and Zn_GW. The starting structure and the spin came from an earlier search over sites, shapes and spins, in r²SCAN and HSE06 in our DFT code. HSE06 relaxed it at that spin, aiming at forces under 0.05 eV/Å. Each method was then made self-consistent at that one structure and spin, from HSE06's orbitals. The contact term includes VASP's perturbative term for the core's polarisation at O, which VASP finds with a GGA's potential in every method. It leaves out the frozen core's polarisation at Ga, In and Zn. No zero-field splitting is given, since this method can't give one for spins on heavier atoms or on separate anions. The calculation is scalar-relativistic, with no spin–orbit coupling, and so has no g shift and no orbital term. It has no vibrations either. Nuclear spins, moments and abundances are from EasySpin's table, after Stone (IAEA INDC(NDS)-0658 and 0650). For Zn the quadrupole moment is from Stone's later table (INDC(NDS)-0833).", "lab_check": "For nuclei other than transition-metal guests' own, the method passed its check against 73 measured couplings of 45 centres: HSE06's median error in a coupling's size was 7%, with 65 within 30%. DD-PBE0's was 7%, r²SCAN's 10% and PBEsol's 19%. HSE06's median error in 16 measured quadrupole couplings' sizes was 8%, and 58 of 71 centres had the point group of their source's model. Signs weren't checked, and many of the measured values were read from abstracts or from others' tables. Another 8 measured centres have no finished calculation.", "known_error": "In tests in HSE06 on a few centres, the largest coupling of the atom with the most spin changed by up to 7% in a cell twice as large (5 centres, in SiC, AlN, Si₃N₄ and HfO₂), by up to 3% with a higher cutoff and finer grids (9 centres), and by under 1% when relaxed further (10). In the first two of those tests, weaker couplings changed by up to 11% and 6%. All of those were at the Γ point. For five more centres in smaller cells of InGaZnO₄, In₂O₃ and ZnO, three of them at a mean-value point, the higher cutoff and finer grids changed none by over 4%. In narrower gaps the spin reaches further, and the errors are larger: for Se⁺ in Si, in PBEsol, 512 sites on a mesh changed the nearest Si's coupling by about 20%, and a weaker one by over a factor of two. Each PAW file was tested on a few small radicals or free ions, against all-electron X2C in PySCF in the same functional, with the coupling's operator by our own code. Each isotope below has VASP's error in a for the worst test with s-like spin, and for the worst with pure p or d spin, whose a comes from polarisation alone, where there was such a test. Those errors are percentages of the all-electron HSE06 value, and a positive one lies on the side away from zero. With p or d spin, much of r²SCAN's and PBEsol's difference from HSE06 in a is this error in the core's treatment, so b and the atoms' spins compare the functionals more fairly. The field gradients weren't tested in that way. Quadrupole couplings of B, Zn, Ga, Ge and In may be somewhat off. Searching 61 defects again, with three times the random moves, found a lower state at 7 of their 183 stable charges (4%).", "definitions": "Couplings are for H = S·A·I, with the state's whole spin S, and include the sign of the isotope's magnetic moment. The isotropic part a is the contact term. The axial part b is half of the dipolar principal value of largest size, so an axial tensor has a + 2b along its axis and a − b across it. At g = 2, 28.0 MHz splits a line by 1 mT. Vzz is the electric field gradient's principal value of largest size, and η is |Vxx − Vyy|/|Vzz|. In the methods other than HSE06, b and Vzz are from the principal values whose axes lie nearest to HSE06's. An atom's spin is the net spin, in electrons, of all the space that is nearer to it than to any other atom, so a vacancy's is shared among its neighbours. The parts by angular momentum are those within its PAW sphere, which misses much of a diffuse orbital and can take in some of a neighbour's. Places are in Å from the defect's middle. They and the axes are in the Cartesian frame of the primitive cell below. A small v is a vacancy.", "notes": ["The quadrupole coupling of Li may be somewhat too large. "], "structure_in_HSE06": {"in_words": "One Li lies on a 5-fold site of Zn, with 5 O at 1.90 to 2.30 Å.", "atoms_as_element_x_y_z_spin": ["Li 0.00 0.00 0.00 -0.01", "O 1.63 -0.88 0.43 0.00", "O -0.15 0.02 -1.95 0.07", "O 0.00 1.96 0.11 0.84", "O -1.83 -0.98 0.17 0.80", "O -0.06 0.14 2.29 0.03"]}, "spin_on_all_atoms_by_element": {"HSE06": {"Ga": -0.04, "In": -0.01, "Li": -0.01, "O": 2.04, "Zn": 0.01}, "DD-PBE0": {"Ga": -0.04, "In": -0.01, "Li": -0.01, "O": 2.04, "Zn": 0.01}, "r²SCAN": {"Ga": -0.04, "In": -0.01, "Li": -0.01, "O": 2.0, "Zn": 0.06}, "PBEsol": {"Ga": -0.03, "In": 0.0, "Li": -0.01, "O": 1.91, "Zn": 0.12}}, "isotopes": {"⁷Li": {"I": "3/2", "γ/2π_MHz/T": 16.548, "Q_barn": -0.04, "natural_abundance_percent": 92.41, "tests_on_radicals": {"with s-like spin": {"all_electron_a_in_HSE06_MHz": 385, "VASP's_error_percent": {"HSE06": -5, "r²SCAN": -7, "PBEsol": -4}}}}, "¹⁷O": {"I": "5/2", "γ/2π_MHz/T": -5.774, "Q_barn": -0.0256, "natural_abundance_percent": 0.038, "tests_on_radicals": {"with s-like spin": {"all_electron_a_in_HSE06_MHz": -275, "VASP's_error_percent": {"HSE06": 3, "r²SCAN": 15, "PBEsol": 6}}, "with pure p spin": {"all_electron_a_in_HSE06_MHz": -58.8, "VASP's_error_percent": {"HSE06": 5, "r²SCAN": 69, "PBEsol": 19}}, "VASP's_error_in_b_in_HSE06_percent": 2}}, "⁶⁹Ga": {"I": "3/2", "γ/2π_MHz/T": 10.248, "Q_barn": 0.171, "natural_abundance_percent": 60.108, "tests_on_radicals": {"with s-like spin": {"all_electron_a_in_HSE06_MHz": 1783, "VASP's_error_percent": {"HSE06": -1, "r²SCAN": -3, "PBEsol": 0}}, "with pure p spin": {"all_electron_a_in_HSE06_MHz": -310, "VASP's_error_percent": {"HSE06": 22, "r²SCAN": 31, "PBEsol": 5}}, "VASP's_error_in_b_in_HSE06_percent": -2}}, "¹¹⁵In": {"I": "9/2", "γ/2π_MHz/T": 9.386, "Q_barn": 0.77, "natural_abundance_percent": 95.71, "tests_on_radicals": {"with s-like spin": {"all_electron_a_in_HSE06_MHz": 3007, "VASP's_error_percent": {"HSE06": -3, "r²SCAN": 0, "PBEsol": 1}}, "with pure p spin": {"all_electron_a_in_HSE06_MHz": -489, "VASP's_error_percent": {"HSE06": -3, "r²SCAN": 2, "PBEsol": -2}}, "VASP's_error_in_b_in_HSE06_percent": 0}}, "⁶⁷Zn": {"I": "5/2", "γ/2π_MHz/T": 2.669, "Q_barn": 0.122, "natural_abundance_percent": 4.1, "tests_on_radicals": {"with s-like spin": {"all_electron_a_in_HSE06_MHz": 577, "VASP's_error_percent": {"HSE06": -2, "r²SCAN": -1, "PBEsol": 0}}, "VASP's_error_in_b_in_HSE06_percent": 3}}}, "about_the_shells": "No symmetry was imposed on the runs. The approximate point group has those of the crystal's operations that keep the nearby atoms within 0.07 Å (0.2 Å in a flexible network, if its bonds match), and the main spins and their couplings within 15%, in HSE06 or on a mesh if one was run. Spins and tensors are averaged over it, since the supercell and its k-point often have less symmetry than the defect. Where they split like nuclei by more than that, the group found is too low. A shell is the nuclei of one element that lie about as far from the defect's middle and whose principal values match within about 5% of the largest, by symmetry or by chance. Its values are their mean, and its place, neighbours and axis are those of one of them. Only the defect's own atoms, those with the most spin and the most strongly coupled are given, and none that lies nearly as close to the defect's image in the next cell. The values are for one frozen structure, whose spin can be gathered on fewer atoms than ESR finds. A real centre that hops or tunnels between like distortions shows their average, and one on another of the host's sites may differ.", "approximate_point_group": "C1", "shells": [{"nucleus": "⁷Li", "count": 1, "role": "the defect's own", "place_Å": "0.00 0.00 0.00", "from_the_nearest_atom_with_the_most_spin_Å": 1.97, "neighbours": "5 O at 1.90 to 2.30 Å", "spin_on_each_atom": {"HSE06": -0.01, "DD-PBE0": -0.01, "r²SCAN": -0.01, "PBEsol": -0.005}, "spin_in_its_sphere_in_HSE06": {"s": -0.001, "p": -0.002}, "isotropic_a_MHz": {"HSE06": -3.17, "DD-PBE0": -3.19, "PBEsol": -1.96}, "axial_b_MHz": {"HSE06": 1.46, "DD-PBE0": 1.46, "r²SCAN": 1.12, "PBEsol": 0.76}, "principal_values_in_HSE06_MHz": [-5.17, -4.08, -0.26], "axis_of_b_in_HSE06": "0.44 0.90 0.00", "quadrupole_coupling_eQVzz/h_MHz": {"HSE06": -0.14, "DD-PBE0": -0.14, "r²SCAN": -0.1, "PBEsol": -0.06}}, {"nucleus": "¹⁷O", "count": 2, "role": "the one with the most spin in HSE06", "place_Å": "0.00 1.96 0.11", "neighbours": "1 Ga at 1.91 Å, 1 Li at 1.97 Å and 1 Zn at 2.03 Å", "spin_on_each_atom": {"HSE06": 0.817, "DD-PBE0": 0.819, "r²SCAN": 0.665, "PBEsol": 0.485}, "spin_in_its_sphere_in_HSE06": {"s": 0.012, "p": 0.664}, "isotropic_a_MHz": {"HSE06": -25.7, "DD-PBE0": -25.3, "r²SCAN": -42.1, "PBEsol": -10.3}, "core's_part_of_a_in_HSE06_MHz": 53.3, "axial_b_MHz": {"HSE06": -62.2, "DD-PBE0": -62.4, "r²SCAN": -51.3, "PBEsol": -35.8}, "principal_values_in_HSE06_MHz": [-150, 36.9, 36.1], "axis_of_b_in_HSE06": "0.05 0.05 1.00", "quadrupole_coupling_eQVzz/h_MHz": {"HSE06": -13.0, "DD-PBE0": -13.0, "r²SCAN": -9.61, "PBEsol": -5.41}, "η_in_HSE06": 0.39}, {"nucleus": "⁶⁹Ga", "count": 1, "place_Å": "1.65 2.94 0.04", "from_the_nearest_atom_with_the_most_spin_Å": 1.91, "neighbours": "5 O at 1.87 to 2.13 Å", "spin_on_each_atom": {"HSE06": -0.011, "DD-PBE0": -0.011, "r²SCAN": -0.011, "PBEsol": -0.007}, "spin_in_its_sphere_in_HSE06": {"s": -0.005, "p": -0.01}, "isotropic_a_MHz": {"HSE06": -40.4, "DD-PBE0": -40.1, "r²SCAN": -39.7, "PBEsol": -35.0}, "axial_b_MHz": {"HSE06": -0.53, "DD-PBE0": -0.53, "r²SCAN": -0.67, "PBEsol": -0.47}, "principal_values_in_HSE06_MHz": [-41.5, -40.3, -39.5], "axis_of_b_in_HSE06": "0.81 0.38 -0.45", "quadrupole_coupling_eQVzz/h_MHz": {"HSE06": -14.9, "DD-PBE0": -15.0, "r²SCAN": -13.0, "PBEsol": -10.1}, "η_in_HSE06": 0.81}, {"nucleus": "⁶⁹Ga", "count": 2, "place_Å": "-3.51 0.06 0.05", "from_the_nearest_atom_with_the_most_spin_Å": 1.98, "neighbours": "5 O at 1.85 to 2.10 Å", "spin_on_each_atom": {"HSE06": -0.01, "DD-PBE0": -0.01, "r²SCAN": -0.009, "PBEsol": -0.006}, "spin_in_its_sphere_in_HSE06": {"s": -0.004, "p": -0.009, "d": -0.001}, "isotropic_a_MHz": {"HSE06": -32.2, "DD-PBE0": -31.9, "r²SCAN": -29.5, "PBEsol": -24.4}, "axial_b_MHz": {"HSE06": -0.51, "DD-PBE0": -0.5, "r²SCAN": -0.56, "PBEsol": -0.33}, "principal_values_in_HSE06_MHz": [-33.2, -32.2, -31.2], "quadrupole_coupling_eQVzz/h_MHz": {"HSE06": 22.7, "DD-PBE0": 22.8, "r²SCAN": 18.0, "PBEsol": 15.0}, "η_in_HSE06": 0.57}, {"nucleus": "¹¹⁵In", "count": 1, "place_Å": "-0.10 1.92 -2.98", "from_the_nearest_atom_with_the_most_spin_Å": 3.09, "neighbours": "6 O at 2.15 to 2.26 Å", "spin_on_each_atom": {"HSE06": -0.003, "DD-PBE0": -0.003, "r²SCAN": -0.003, "PBEsol": -0.002}, "spin_in_its_sphere_in_HSE06": {"s": -0.002, "p": -0.002}, "isotropic_a_MHz": {"HSE06": -19.1, "DD-PBE0": -18.5, "r²SCAN": -28.1, "PBEsol": -27.2}, "axial_b_MHz": {"HSE06": -0.39, "DD-PBE0": -0.39, "r²SCAN": -0.45, "PBEsol": -0.44}, "principal_values_in_HSE06_MHz": [-19.9, -19.0, -18.5], "axis_of_b_in_HSE06": "0.28 0.19 0.94", "quadrupole_coupling_eQVzz/h_MHz": {"HSE06": 203, "DD-PBE0": 203, "r²SCAN": 193, "PBEsol": 195}, "η_in_HSE06": 0.48}, {"nucleus": "⁶⁹Ga", "count": 1, "place_Å": "-0.08 1.94 2.77", "from_the_nearest_atom_with_the_most_spin_Å": 2.66, "neighbours": "4 O at 1.84 to 1.87 Å", "spin_on_each_atom": {"HSE06": -0.004, "DD-PBE0": -0.004, "r²SCAN": -0.005, "PBEsol": -0.002}, "spin_in_its_sphere_in_HSE06": {"s": -0.002, "p": -0.004, "d": 0.001}, "isotropic_a_MHz": {"HSE06": -17.7, "DD-PBE0": -17.6, "r²SCAN": -18.0, "PBEsol": -12.3}, "axial_b_MHz": {"HSE06": -0.27, "DD-PBE0": -0.27, "r²SCAN": -0.25, "PBEsol": -0.1}, "principal_values_in_HSE06_MHz": [-18.2, -17.6, -17.2], "axis_of_b_in_HSE06": "-0.63 -0.30 0.72", "quadrupole_coupling_eQVzz/h_MHz": {"HSE06": 8.27, "DD-PBE0": 8.29, "r²SCAN": 8.15, "PBEsol": 8.28}, "η_in_HSE06": 0.33}, {"nucleus": "¹⁷O", "count": 1, "place_Å": "-0.15 0.02 -1.95", "from_the_nearest_atom_with_the_most_spin_Å": 2.83, "neighbours": "1 Li at 1.95 Å and 3 In at 2.14 to 2.16 Å", "spin_on_each_atom": {"HSE06": 0.073, "DD-PBE0": 0.072, "r²SCAN": 0.114, "PBEsol": 0.124}, "spin_in_its_sphere_in_HSE06": {"s": 0.002, "p": 0.067}, "isotropic_a_MHz": {"HSE06": -5.29, "DD-PBE0": -5.29, "r²SCAN": -7.8, "PBEsol": -3.62}, "core's_part_of_a_in_HSE06_MHz": 5.52, "axial_b_MHz": {"HSE06": 3.34, "DD-PBE0": 3.3, "r²SCAN": 4.84, "PBEsol": 4.94}, "principal_values_in_HSE06_MHz": [-11.1, -6.18, 1.38], "axis_of_b_in_HSE06": "0.81 -0.41 0.42", "quadrupole_coupling_eQVzz/h_MHz": {"HSE06": 2.07, "DD-PBE0": 2.09, "r²SCAN": 1.61, "PBEsol": 1.22}, "η_in_HSE06": 0.31}, {"nucleus": "⁶⁷Zn", "count": 1, "place_Å": "-1.70 -0.88 2.70", "from_the_nearest_atom_with_the_most_spin_Å": 2.54, "neighbours": "4 O at 1.94 to 1.98 Å", "spin_on_each_atom": {"HSE06": 0.007, "DD-PBE0": 0.008, "r²SCAN": 0.022, "PBEsol": 0.027}, "spin_in_its_sphere_in_HSE06": {"s": -0.004, "p": -0.005, "d": 0.018}, "isotropic_a_MHz": {"HSE06": -8.93, "DD-PBE0": -8.85, "r²SCAN": -9.58, "PBEsol": -5.77}, "axial_b_MHz": {"HSE06": 0.94, "DD-PBE0": 0.94, "r²SCAN": 1.69, "PBEsol": 1.69}, "principal_values_in_HSE06_MHz": [-10.1, -9.6, -7.05], "axis_of_b_in_HSE06": "-0.06 -0.07 1.00", "quadrupole_coupling_eQVzz/h_MHz": {"HSE06": -5.72, "DD-PBE0": -5.72, "r²SCAN": -5.38, "PBEsol": -5.1}, "η_in_HSE06": 0.35}], "agreement_between_methods": {"about": "Each is against HSE06. The overlap is 1 − Σ|s − s′|/Σ(|s| + |s′|) over all atoms, and is 1 where their spins are the same. The counts and the mean are over the shells above that have a principal value of 5 MHz or more in HSE06, and the mean is of the changes' sizes, in the principal value whose axis lies nearest to that of HSE06's largest. DD-PBE0 has nearly HSE06's share of exact exchange in this host, so their agreement is little test.", "DD-PBE0": {"overlap_of_the_atoms'_spins": 1.0, "shells_with_the_same_sign_of_a": "8 of 8", "same_strongest_shell": true, "mean_change_in_the_largest_principal_value_percent": 1}, "r²SCAN": {"overlap_of_the_atoms'_spins": 0.85, "shells_with_the_same_sign_of_a": "7 of 7", "same_strongest_shell": true, "mean_change_in_the_largest_principal_value_percent": 21}, "PBEsol": {"overlap_of_the_atoms'_spins": 0.67, "shells_with_the_same_sign_of_a": "8 of 8", "same_strongest_shell": true, "mean_change_in_the_largest_principal_value_percent": 34}}, "host_crystal": {"space_group": "P2/m", "primitive_cell_Å": ["6.6346 0.0248 0.0275", "-1.6479 2.8543 0.0000", "1.6985 0.9806 8.6074"], "supercell_matrix": [[-2, -3, 1], [0, 3, -1], [-1, -3, -1]], "nearest_image_Å": 13.2}, "run_times": ["a rough start in PBEsol or PBEsol+U, an HSE06 relaxation, and the couplings in HSE06 and then in the three other methods, in VASP (168 atoms): 16,626 s on 32 vCPUs (AMD EPYC)."]}